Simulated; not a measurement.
{"formula": "Tl4YNp3S8", "space_group": "R-3m", "property": "Bader charges", "method": {"name": "r²SCAN+rVV10, with Bader's analysis of the density", "program": "our DFT code", "known_error": "In our tests on over 100 crystals, our DFT code's and VASP's mean charges of an element differed by 0.01 e in the median, and by about 0.3 e at most, in perchlorates, where our DFT code's match a calculation with all the electrons."}, "notes": ["A Bader charge is not an oxidation state: in a salt it's usually smaller, and in an alloy it also counts how the atoms share the space.", "Our own script averages the atoms' charges, and gives any maximum of the density on a bond between two like atoms of a non-metal or metalloid to those atoms.", "The values leave out spin–orbit coupling.", "The remaining notes are on the crystal's structure and ground state.", "A partly filled 5f shell has several states in r²SCAN, and a calculation can end in one that is up to 0.1 eV per atom above the lowest, with another gap and another ranking of the magnetic orders.", "The ground state's moments on neptunium are the spins alone, without the orbital moments that spin–orbit coupling brings. The real moments on neptunium, and their order, may be quite different, or they may vanish.", "r²SCAN puts the filled 5f levels of neptunium too high and the empty ones too low, so the real gap may be much wider than r²SCAN's.", "The ground state's band edges weren't searched for again with spin–orbit coupling, so its gap with that may be too wide. The ground state's two gaps alone don't show whether spin–orbit coupling has inverted the bands.", "With spin–orbit coupling a gap in r²SCAN+rVV10 is usually too narrow, unless the bands are inverted, so it needn't be nearer the real one than the gap without.", "r²SCAN+rVV10 can choose the wrong magnetic order, or give one to a crystal that really has none."], "caution": "The crystal's structure or ground state is in some doubt; see the notes after the results.", "values": {"mean_charges_e": {"Tl": 0.6, "Y": 2.0, "Np": 1.86, "S": -1.25}, "mean_basin_volumes_Å3": {"Tl": 30.1, "Y": 14.7, "Np": 20.9, "S": 28.8}}, "structure": {"cell": {"a": 8.177, "c": 22.199}, "sites": [["Tl", "3a", 0, 0, 0], ["Tl", "9e", 0.5, 0, 0], ["Y", "3b", 0, 0, 0.5], ["Np", "9d", 0.5, 0, 0.5], ["S", "6c", 0, 0, 0.2342], ["S", "18h", 0.1695, 0.8305, 0.0994]], "relaxed_in": "r²SCAN+rVV10", "starting_structure": "a calculated one from the Alexandria database"}, "ground_state": {"method": "r²SCAN+rVV10", "program": "our DFT code", "energy_above_hull_meV_per_atom": 5, "magnetic_order": "antiferromagnetic", "kind_of_order_is_decided_in_this_method": false}, "notes_on_the_results": {"notes": ["The remaining notes are on the crystal's structure and ground state.", "The magnetic order is undecided, since the lowest states are too close to rank with confidence.", "The gap depends on the order: in r²SCAN+rVV10 and on the same k-points, another state, with a net moment of 12.0 μB per formula unit, has a gap that is 0.08 eV narrower."]}, "run_times": {"this_property": ["Our DFT code, r²SCAN+rVV10 single point with Bader charges (32 atoms, 49 k-points, spin-polarised): 6.6 min on 16 vCPUs (Intel Xeon)."]}}